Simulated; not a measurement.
{"material": "amorphous Zr₀.₈Mg₀.₂O₁.₈ on 4H-SiC", "family": "amorphous insulators on GaN and silicon carbide", "design": {"channel": "4H-SiC", "host": "Zr", "guest": "Mg", "share": 0.2, "nitrogen": 0}, "what": "one cell of amorphous Zr₀.₈Mg₀.₂O₁.₈", "formula": "Mg7Zr28O63", "method": "Quenched from the melt with the learned potential PET-MAD, which also gave the vibrations, and relaxed with its cell in r²SCAN (our DFT code). The gap with vibrations is from one snapshot, so its difference from the gap at rest is noisy. A gap is at Γ. It passes over one filled level for every 20 anions, and up to as many empty ones that are spread over fewer than ten atoms. The optical permittivity is from r²SCAN in VASP.", "check_against_measurements": {"summary": "Barriers for holes were compared with 18 photoemission values from three groups, mostly of simple oxides on GaN. A change of insulator within one group's values was 0.63 eV off, against 1.03 eV for predicting no change, but among the metal oxides alone it was hardly better than predicting no change. Barriers for electrons failed the same check (1.6 eV off, no better than no change), and oxynitrides, the interface's own dipole and the other properties are unchecked.", "properties": {"barrier for holes": {"bar": "missed, with an error in a change of 0.63 eV, where 0.5 was allowed and predicting no change gives 1.03", "least_change_taken_as_resolved": "0.65 eV"}}, "failed": {"barrier for electrons": "an error in a change of 1.63 eV, against a bar of 0.50 and 1.60 for predicting no change"}}, "known_limit": "Against 12 measured cases on GaN and SiC, ten of this method's conduction edges were within about 0.8 eV, as often high as low. MgO's was about 3 eV too low, and that of an oxide of Al and Ti 1.5 eV too high. So a change in the barrier for electrons between insulators was no better than predicting none.", "caveats": ["By our own rule, a cell is partly crystallised if its cations' strongest Bragg peak is over half a perfect crystal's. Glassy ones have 0.15 to 0.4 of it, and some lie between.", "The hybrid's gaps of these glasses can miss those of real films by about 2 eV either way. Silica's is 9.9 eV against a measured 8.9 (Afanas'ev and Stesmans, 2000), and MgO's barriers on GaN are 2.3 eV for holes and 0.1 for electrons, against a measured 1.2 and 2.8 (Supardan and colleagues, 2019)."], "quench_ps": 14.1, "partly_crystallised": false, "density_g_cm3": 4.813, "optical_permittivity_zz": 4.129, "gap_ev": {"r2scan": 4.453, "hse06": 5.528, "dielectric_dependent_pbe0": 6.224, "dielectric_dependent_pbe0_with_vibrations": 5.865}, "cations": {"Mg": {"anions_around": 5.0, "median_bond_angstrom": 2.04}, "Zr": {"anions_around": 6.25, "median_bond_angstrom": 2.11}}, "largest_force_left_ev_angstrom": 0.02, "structure_from_learned_potential": {"lattice_angstrom": [[10.915, 0.0, 0.0], [0.0, 10.915, 0.0], [0.0, 0.0, 10.915]], "sites_fractional": [["O", 0.2568, 0.0424, 0.3827], ["Zr", 0.6397, 0.0174, 0.3111], ["Mg", 0.5307, 0.7432, 0.3242], ["O", 0.1058, 0.2392, 0.7321], ["Zr", 0.6073, 0.2938, 0.0949], ["Zr", 0.2631, 0.6706, 0.4423], ["O", 0.9169, 0.453, 0.7932], ["O", 0.8077, 0.7246, 0.115], ["Zr", 0.7908, 0.4084, 0.4231], ["O", 0.4283, 0.2883, 0.4564], ["O", 0.729, 0.2368, 0.4838], ["O", 0.2818, 0.4931, 0.3732], ["O", 0.3707, 0.8239, 0.3695], ["O", 0.6884, 0.9378, 0.8366], ["Zr", 0.9489, 0.5872, 0.9246], ["Zr", 0.4589, 0.4631, 0.3423], ["O", 0.8277, 0.9516, 0.0268], ["O", 0.3413, 0.8004, 0.1027], ["O", 0.4785, 0.8828, 0.6427], ["Mg", 0.438, 0.7972, 0.7985], ["O", 0.404, 0.9704, 0.8791], ["Zr", 0.3587, 0.965, 0.5349], ["O", 0.5018, 0.6222, 0.7498], ["O", 0.1129, 0.4662, 0.2007], ["O", 0.4937, 0.0462, 0.426], ["O", 0.222, 0.8258, 0.5536], ["O", 0.7936, 0.5636, 0.5469], ["O", 0.8942, 0.1693, 0.8415], ["O", 0.0652, 0.632, 0.776], ["Zr", 0.9583, 0.5426, 0.6339], ["O", 0.7209, 0.3953, 0.2386], ["Zr", 0.9086, 0.9125, 0.1833], ["O", 0.3698, 0.0276, 0.1748], ["Zr", 0.6605, 0.95, 0.6594], ["O", 0.5905, 0.8835, 0.2046], ["O", 0.108, 0.5769, 0.5059], ["O", 0.8222, 0.0363, 0.6418], ["Zr", 0.9057, 0.3343, 0.1521], ["Mg", 0.439, 0.6477, 0.0637], ["O", 0.7788, 0.2323, 0.0662], ["O", 0.0134, 0.0805, 0.5055], ["Zr", 0.0089, 0.6329, 0.2032], ["Zr", 0.2527, 0.2788, 0.6339], ["O", 0.5679, 0.0961, 0.006], ["Zr", 0.0953, 0.4242, 0.3893], ["Zr", 0.5691, 0.2809, 0.5882], ["O", 0.2438, 0.4618, 0.6768], ["Zr", 0.4453, 0.1527, 0.8467], ["O", 0.3136, 0.2352, 0.9544], ["O", 0.0593, 0.9438, 0.7779], ["Zr", 0.3889, 0.1749, 0.2998], ["Zr", 0.5401, 0.4651, 0.8586], ["O", 0.2182, 0.231, 0.2309], ["O", 0.3774, 0.5185, 0.9502], ["O", 0.0426, 0.2655, 0.047], ["O", 0.9682, 0.2724, 0.3166], ["Zr", 0.8124, 0.7557, 0.4664], ["Zr", 0.7328, 0.7995, 0.9599], ["O", 0.1683, 0.7174, 0.288], ["Zr", 0.254, 0.8863, 0.237], ["O", 0.2681, 0.7378, 0.7892], ["O", 0.8953, 0.5024, 0.0799], ["Zr", 0.599, 0.5982, 0.5938], ["O", 0.0462, 0.702, 0.0414], ["Mg", 0.704, 0.5759, 0.1779], ["O", 0.6053, 0.4442, 0.4626], ["Zr", 0.2131, 0.3353, 0.0706], ["Mg", 0.0056, 0.311, 0.867], ["O", 0.4522, 0.6266, 0.4734], ["Mg", 0.7592, 0.0955, 0.9358], ["Zr", 0.2416, 0.5569, 0.8253], ["Zr", 0.1092, 0.7967, 0.6972], ["O", 0.4241, 0.3081, 0.7229], ["O", 0.6869, 0.761, 0.6159], ["O", 0.4304, 0.3448, 0.1948], ["O", 0.5771, 0.1239, 0.6907], ["Zr", 0.9845, 0.0924, 0.7088], ["O", 0.5659, 0.2908, 0.9102], ["O", 0.1738, 0.2723, 0.4653], ["Zr", 0.093, 0.1286, 0.3505], ["O", 0.723, 0.9307, 0.4591], ["O", 0.9543, 0.391, 0.5277], ["O", 0.9563, 0.741, 0.5944], ["O", 0.315, 0.0995, 0.6512], ["Mg", 0.8381, 0.0897, 0.4724], ["O", 0.5061, 0.5969, 0.2204], ["O", 0.6233, 0.4899, 0.0203], ["O", 0.8164, 0.687, 0.85], ["O", 0.0811, 0.98, 0.2179], ["O", 0.5449, 0.7693, 0.9686], ["O", 0.929, 0.7811, 0.3144], ["O", 0.8309, 0.0427, 0.2836], ["Zr", 0.4713, 0.938, 0.046], ["O", 0.6922, 0.6715, 0.361], ["O", 0.9202, 0.5126, 0.3248], ["O", 0.5744, 0.1731, 0.241], ["O", 0.6304, 0.4295, 0.6912], ["O", 0.1274, 0.4556, 0.9357]]}, "structure_after_r2scan": {"lattice_angstrom": [[11.114, -0.22, -0.156], [-0.22, 10.837, -0.386], [-0.156, -0.386, 10.711]], "sites_fractional": [["O", 0.2653, 0.0441, 0.3774], ["Zr", 0.641, 0.0283, 0.3208], ["Mg", 0.5513, 0.7604, 0.3464], ["O", 0.0809, 0.217, 0.7361], ["Zr", 0.6114, 0.2923, 0.0915], ["Zr", 0.2816, 0.6775, 0.448], ["O", 0.9308, 0.4517, 0.8039], ["O", 0.7672, 0.7459, 0.1218], ["Zr", 0.7915, 0.4062, 0.4289], ["O", 0.423, 0.3065, 0.441], ["O", 0.7284, 0.2283, 0.4733], ["O", 0.2847, 0.498, 0.3693], ["O", 0.3784, 0.8289, 0.3687], ["O", 0.6804, 0.9339, 0.828], ["Zr", 0.9572, 0.5937, 0.9401], ["Zr", 0.4603, 0.4719, 0.3405], ["O", 0.8309, 0.9481, 0.0202], ["O", 0.3362, 0.7951, 0.0896], ["O", 0.4819, 0.8817, 0.6313], ["Mg", 0.4506, 0.7953, 0.7873], ["O", 0.3998, 0.9687, 0.8696], ["Zr", 0.3679, 0.9739, 0.5294], ["O", 0.5302, 0.6281, 0.7517], ["O", 0.1001, 0.4435, 0.2134], ["O", 0.4942, 0.0824, 0.4368], ["O", 0.2271, 0.8386, 0.5495], ["O", 0.8035, 0.5508, 0.5677], ["O", 0.8599, 0.138, 0.8017], ["O", 0.0708, 0.6493, 0.7993], ["Zr", 0.9693, 0.5426, 0.6448], ["O", 0.7306, 0.3965, 0.2382], ["Zr", 0.9037, 0.8826, 0.1738], ["O", 0.3541, 0.0291, 0.1595], ["Zr", 0.6553, 0.9587, 0.6491], ["O", 0.5723, 0.9, 0.2034], ["O", 0.1237, 0.5845, 0.5182], ["O", 0.8307, 0.9813, 0.5779], ["Zr", 0.9106, 0.3449, 0.1616], ["Mg", 0.4511, 0.6594, 0.0693], ["O", 0.7829, 0.2428, 0.0501], ["O", 0.0274, 0.0802, 0.5014], ["Zr", 0.0195, 0.628, 0.231], ["Zr", 0.2324, 0.2688, 0.6555], ["O", 0.5699, 0.101, 0.9968], ["Zr", 0.105, 0.4199, 0.4042], ["Zr", 0.5552, 0.2773, 0.5753], ["O", 0.2013, 0.4466, 0.702], ["Zr", 0.4329, 0.1513, 0.8358], ["O", 0.2915, 0.2429, 0.9281], ["O", 0.0728, 0.9438, 0.7797], ["Zr", 0.3921, 0.1818, 0.2885], ["Zr", 0.5468, 0.4688, 0.8559], ["O", 0.2151, 0.2299, 0.2235], ["O", 0.3923, 0.5313, 0.9396], ["O", 0.0283, 0.2764, 0.0249], ["O", 0.9633, 0.2471, 0.3142], ["Zr", 0.819, 0.7836, 0.483], ["Zr", 0.7243, 0.7971, 0.9465], ["O", 0.182, 0.71, 0.2903], ["Zr", 0.255, 0.8798, 0.2297], ["O", 0.2852, 0.7251, 0.766], ["O", 0.899, 0.5176, 0.0961], ["Zr", 0.6197, 0.5984, 0.5945], ["O", 0.0136, 0.7361, 0.0839], ["Mg", 0.7028, 0.5846, 0.1864], ["O", 0.6095, 0.4401, 0.4566], ["Zr", 0.1982, 0.3326, 0.0636], ["Mg", 0.9602, 0.2865, 0.8522], ["O", 0.4634, 0.6325, 0.481], ["Mg", 0.7529, 0.0862, 0.9348], ["Zr", 0.2415, 0.5642, 0.8423], ["Zr", 0.126, 0.7952, 0.6956], ["O", 0.4169, 0.3141, 0.7078], ["O", 0.7056, 0.7655, 0.631], ["O", 0.4346, 0.3455, 0.1868], ["O", 0.5731, 0.1283, 0.6886], ["Zr", 0.9779, 0.0602, 0.6914], ["O", 0.5417, 0.2964, 0.9139], ["O", 0.1808, 0.2727, 0.4744], ["Zr", 0.1051, 0.1211, 0.3412], ["O", 0.6523, 0.8973, 0.4477], ["O", 0.9625, 0.3854, 0.5336], ["O", 0.9652, 0.7416, 0.6015], ["O", 0.3129, 0.0972, 0.6633], ["Mg", 0.8666, 0.1233, 0.4482], ["O", 0.5146, 0.6078, 0.2269], ["O", 0.6344, 0.495, 0.0212], ["O", 0.8221, 0.6738, 0.8603], ["O", 0.0815, 0.9638, 0.2207], ["O", 0.5402, 0.7789, 0.9644], ["O", 0.9309, 0.7654, 0.325], ["O", 0.8238, 0.0105, 0.2973], ["Zr", 0.4687, 0.9456, 0.0417], ["O", 0.7048, 0.6649, 0.3829], ["O", 0.9298, 0.4971, 0.3368], ["O", 0.5717, 0.1734, 0.2335], ["O", 0.6329, 0.4211, 0.6891], ["O", 0.1411, 0.5004, 0.981]]}, "run_times": ["r²SCAN and HSE06 on the channel's crystal in our DFT code (8 atoms): 8 s on 16 vCPUs (Intel Xeon).", "melt, quench and vibrations of the glass with PET-MAD, 6 runs (98 atoms): 1,348 to 2,539 s each on 4 vCPUs (AMD EPYC).", "r²SCAN relaxation of the glass in our DFT code, 6 runs (98 atoms): 128 to 372 s each on 16 vCPUs (AMD EPYC, Intel Xeon).", "levels of the glass in our DFT code, once with HSE06 and twice with dielectric-dependent PBE0, 6 runs (98 atoms): 221 to 658 s each on 16 vCPUs (AMD EPYC, Intel Xeon).", "melt and quench of the insulator on the channel with PET-MAD, 10 runs (278 atoms): 1,064 to 1,774 s each on 16 vCPUs (AMD EPYC).", "r²SCAN relaxation of the stack in our DFT code, 10 runs (374 atoms): 166 to 396 s each on 16 vCPUs (AMD EPYC, Intel Xeon)."]}